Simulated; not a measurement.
{"formula": "GaGeAsSe", "space_group": "P3m1", "property": "Seebeck coefficient against doping and temperature", "of": {"carriers": "holes"}, "method": {"name": "Boltzmann equation at a constant relaxation time, on HSE06's bands with spin–orbit coupling, as our own script fitted them to its levels and r²SCAN's", "program": "The DFT code and BoltzTraP2 26.3.1", "known_error": "In our tests on 16 doped crystals with gaps under 1 eV in r²SCAN, it missed 66 measured coefficients by 20 μV/K in the median, and nine in ten by under 70."}, "notes": ["BoltzTraP2 interpolated the bands from 493 k-points that symmetry leaves distinct, and misses further points near the edges by about 1 meV.", "Each mass is that of one parabolic band with as many holes and the same conductivity or Seebeck coefficient.", "The values without an axis are for grains of all orientations side by side.", "While one sign of carrier conducts, the coefficient depends on how the relaxation time changes with energy, and not on its length. The second set of values has scattering in proportion to the density of states, which in doped crystals missed measurements by more, nearly always falling short, and sometimes had the wrong sign.", "The highest power factor is sought among the dopings of 10¹⁷ to 10²¹ per cm³ that give the coefficient the carriers' own sign, and leave the Fermi level within 0.5 eV of the gap.", "Doping only moves the Fermi level in the static crystal's bands, which is crude at 10²¹ per cm³. Phonon drag and polarons are left out, and whether the crystal can be so doped or so heated isn't calculated."], "caution": "Some of these results are doubtful; see the notes after them.", "structure": {"cell": {"a": 3.777, "c": 7.911}, "sites": [["Ga", "1a", 0, 0, 0], ["Ge", "1a", 0, 0, 0.3064], ["As", "1b", "1/3", "2/3", 0.4479], ["Se", "1c", "2/3", "1/3", 0.857]], "relaxed_in": "r²SCAN+rVV10", "starting_structure": "a calculated one from the Alexandria database"}, "values": {"net_doping_per_cm3": [1e+18, 1e+19, 1e+20, 1e+21], "seebeck_coefficient_microvolt_per_K": {"300 K": [390, 202, 66, null], "600 K": [485, 291, 121, null], "900 K": [532, 345, 164, null]}, "seebeck_coefficient_with_scattering_by_density_of_states_microvolt_per_K": {"300 K": [340, 153, 38, null], "600 K": [430, 236, 78, null], "900 K": [481, 288, 113, null]}, "seebeck_coefficient_by_axis_microvolt_per_K": {"a": {"300 K": [404, 215, 75, null], "600 K": [503, 308, 136, null], "900 K": [534, 366, 183, null]}, "c": {"300 K": [387, 199, 63, null], "600 K": [481, 286, 116, null], "900 K": [532, 339, 157, null]}}, "conductivity_over_relaxation_time_1e18_per_ohm_m_s": {"300 K": [0.099, 0.97, 8.4, null], "600 K": [0.09, 0.89, 8.0, null], "900 K": [0.083, 0.82, 7.6, null]}, "conductivity_over_relaxation_time_by_axis_1e18_per_ohm_m_s": {"a": {"300 K": [0.027, 0.28, 2.8, null], "600 K": [0.028, 0.28, 2.8, null], "900 K": [0.029, 0.28, 2.8, null]}, "c": {"300 K": [0.24, 2.4, 20, null], "600 K": [0.21, 2.1, 18, null], "900 K": [0.19, 1.9, 17, null]}}, "undoped_seebeck_coefficient_microvolt_per_K": {"600 K": -126, "900 K": -100}, "undoped_seebeck_coefficient_with_scattering_by_density_of_states_microvolt_per_K": {"600 K": 402, "900 K": 337}, "undoped_seebeck_coefficient_by_axis_microvolt_per_K": {"a": {"600 K": -727, "900 K": -523}, "c": {"600 K": 430, "900 K": 305}}, "undoped_conductivity_over_relaxation_time_1e18_per_ohm_m_s": {"600 K": 0.00018, "900 K": 0.012}, "undoped_conductivity_over_relaxation_time_by_axis_1e18_per_ohm_m_s": {"a": {"600 K": 0.00013, "900 K": 0.0089}, "c": {"600 K": 0.00029, "900 K": 0.019}}, "undoped_carriers_of_each_sign_per_cm3": {"600 K": 960000000000000.0, "900 K": 7e+16}, "fermi_level_below_the_valence_band_top_eV": {"300 K": [-0.06, 0.01, 0.15, null], "600 K": [-0.17, -0.04, 0.13, null], "900 K": [-0.3, -0.12, 0.1, null]}, "conductivity_mass_in_electron_masses": {"300 K": [0.28, 0.29, 0.34, null], "600 K": [0.31, 0.32, 0.35, null], "900 K": [0.34, 0.34, 0.37, null]}, "seebeck_mass_in_electron_masses": {"300 K": [0.45, 0.45, 0.49, null], "600 K": [0.47, 0.47, 0.49, null], "900 K": [0.48, 0.49, 0.5, null]}, "highest_power_factor_over_relaxation_time_1e10_W_per_m_K2_s": {"300 K": 4.5, "600 K": 12, "900 K": 21}, "doping_at_that_power_factor_per_cm3": {"300 K": 3e+19, "600 K": 7e+19, "900 K": 1e+20}, "seebeck_coefficient_at_that_power_factor_microvolt_per_K": {"300 K": 133, "600 K": 143, "900 K": 143}, "gap_of_these_bands_eV": 1.1}, "ground_state": {"method": "r²SCAN+rVV10", "program": "dft", "energy_above_hull_meV_per_atom": 29, "magnetic_order": "none"}, "notes_on_the_results": {"notes": ["The bands are r²SCAN's, corrected by a fit to HSE06's own levels at 53 k-points. Near the edges the fit misses a point that is left out of it by about 4 meV, on average.", "The bands have a gap of 1.10 eV, against a gap of 0.77 eV in r²SCAN with spin–orbit coupling.", "Within 0.3 eV of their top, the valence bands have maxima at a point near k = (0.03, 0, 0.5) (one valley, in one spin–orbit branch). Here k is in the reciprocal axes of the conventional cell. Valleys with a barrier of under 15 meV between them count as one. Where the coupling parts the spins, a valley that is named for a point may lie beside it.", "The undoped values hang on the gap, and the coefficient above all on the assumption that electrons and holes have the same relaxation time. At 600 and 900 K the two sets disagree even in its sign, so the bands alone don't settle it. At 600 and 900 K they hold only for a perfect crystal, since a real one's defects can outnumber so few carriers. At 600 K the coefficient can be tens of μV/K off, since the sums count no state over 18 kT from the Fermi level. At 300 K the gap is too wide for the sums to give them.", "A null Seebeck coefficient at one doping is where the Fermi level would lie over 0.5 eV beyond the gap, which wasn't calculated.", "The remaining notes are on the crystal's structure and ground state.", "At its size, the gap in r²SCAN+rVV10 is typically 20 to 40% too narrow, by our tests, and can be under half the real one."]}, "run_times": {"this_property": ["r²SCAN single point, 2 runs (4 atoms): 6 s (108 k-points) and 10 s (450 k-points) on 4 vCPUs (AMD EPYC).", "r²SCAN single point with band energies, 3 runs (4 atoms, 243 k-points): from 9 s (bands at 42 k-points) to 16 s (bands at 153 k-points) on 4 vCPUs (AMD EPYC), summing to 35 s.", "r²SCAN+SOC single point with band energies, 5 runs (4 atoms, 243 k-points): from 14 s (bands at 4 k-points) to 30 s (bands at 54 k-points) on 4 vCPUs (Intel Xeon), summing to 1.9 min.", "r²SCAN+SOC single point with band energies, 3 runs (4 atoms, 243 k-points): from 8 s (bands at 72 k-points) to 32 s (bands at 215 k-points) on 16 vCPUs, summing to 50 s.", "Gaussian-process model of a hybrid's correction to the bands, 3 runs: 1 to 2 s each on 4 vCPUs (Intel Xeon), summing to 5 s.", "HSE06+SOC single point with band energies, 2 runs (4 atoms, 81 k-points, light settings): 1.8 min (bands at 18 k-points) and 2.7 min (bands at 22 k-points) on 16 vCPUs (Intel Xeon).", "BoltzTraP2, band interpolation and Boltzmann transport (4 atoms, 12 bands, 493 irreducible k-points): 31 s on 4 vCPUs (Intel Xeon).", "BoltzTraP2, band interpolation and search for valleys (4 atoms, 12 bands, 493 irreducible k-points): 24 s on 4 vCPUs (Intel Xeon).", "Together these used 1.7 vCPU-hours."]}}